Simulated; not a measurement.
{"formula": "Cs2Mo5O16", "space_group": "C2/c", "property": "orbital make-up of the electronic states", "method": {"name": "r²SCAN, with Löwdin's projections of the states", "program": "our DFT code", "known_error": "In our tests on 61 crystals, our DFT code and VASP agreed within 0.05 eV on a centre and 1 point on a share nine times in ten, but another choice of orbitals often changes a share by 10 to 60% of itself, and typically moves a centre by 0.1 eV, or by 0.3 for an early metal's d and 0.7 for a metal's p."}, "notes": ["Our DFT code projects the states on free atoms' orbitals, made orthogonal by Löwdin's method, and our own script averages over energy, so counts and shares are approximate.", "A shell's centre is the mean energy of the middle 80% of its filled states, over all its element's atoms, and its marks are the means around their 10% and 90% points. Its count includes its share of the bonds, so a formally empty shell has one too.", "What a shell has below the lowest energy that is counted, as in the 2s bands of N, O and F, is left out, so its count can be short.", "Energies are from the valence-band top, and states are counted down to −12 eV, or −17 for Cs 5p. A shell may have gaps between its marks, so its centre is a mean and needn't be a level. Weight in a distant band can pull a mark far out, and the centre too.", "The shares of the highest filled and the lowest empty state are means over any states that are degenerate with them. Those within 0.3 eV can differ, since a flatter band nearby can outweigh that state.", "The rest of the states lies in shells that aren't named, such as most elements' outer s, or in no orbital, as between the atoms. Most metals' empty p shells aren't projected on, so their neighbours' counts and shares take in part of that weight.", "The empty d shell of Cs isn't projected on, so the other atoms' shares take in part of that weight.", "These states are calculated without spin–orbit coupling, which would split Cs 5p.", "The remaining notes are on the crystal's structure and ground state.", "In a wide-gap oxide of Ti, V, Nb, Ta, Mo or W, the gap in r²SCAN is typically 0 to 15% below the measured edge of absorption, by our tests."], "values": {"filled_shells": {"Cs 5p": {"electrons_per_atom": 6.0, "centre_eV": -5.84, "lower_mark_eV": -6.1, "upper_mark_eV": -4.8}, "Mo 4d": {"electrons_per_atom": 3.4, "centre_eV": -3.8, "lower_mark_eV": -5.3, "upper_mark_eV": -2.3}, "O 2p": {"electrons_per_atom": 4.7, "centre_eV": -2.17, "lower_mark_eV": -4.8, "upper_mark_eV": -0.5}}, "shares_within_0.3_eV_of_the_valence_band_top_percent": {"O 2p": 98, "Mo 4d": 1, "the rest": 2}, "shares_within_0.3_eV_of_the_conduction_band_bottom_percent": {"Mo 4d": 64, "O 2p": 32, "the rest": 4}, "shares_of_the_highest_filled_state_percent": {"O 2p": 99, "the rest": 1}, "shares_of_the_lowest_empty_state_percent": {"Mo 4d": 63, "O 2p": 34, "the rest": 3}}, "structure": {"cell": {"a": 21.689, "b": 5.542, "c": 14.365, "beta": 122.17}, "sites": [["Cs", "8f", 0.2206, 0.1593, 0.3351], ["Mo", "4e", 0, 0.1373, 0.25], ["Mo", "8f", 0.062, 0.3303, 0.6086], ["Mo", "8f", 0.1083, 0.2154, 0.9642], ["O", "8f", 0.0096, 0.1802, 0.6598], ["O", "8f", 0.0287, 0.3271, 0.1857], ["O", "8f", 0.0565, 0.3935, 0.02], ["O", "8f", 0.071, 0.1046, 0.5351], ["O", "8f", 0.0964, 0.0357, 0.3653], ["O", "8f", 0.1341, 0.4515, 0.9171], ["O", "8f", 0.149, 0.3639, 0.7199], ["O", "8f", 0.1884, 0.146, 0.0852]], "relaxed_in": "r²SCAN", "starting_structure": "a measured one from the Crystallography Open Database"}, "ground_state": {"method": "r²SCAN", "program": "our DFT code", "energy_above_hull_meV_per_atom": 0, "magnetic_order": "none"}, "notes_on_the_results": {"notes": ["The highest energy at which Cs 5p holds most of the states is −5.61 eV, with no empty range between that and the next filled states."]}, "run_times": {"this_property": ["Our DFT code, r²SCAN single point with density of states (46 atoms, 5×5×5 k-mesh, 11×11×11 k-mesh for the density of states): 8.1 min on 16 vCPUs (AMD EPYC)."]}}